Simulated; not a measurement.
{"formula": "LaNi2GeP", "space_group": "P4/nmm", "property": "plasma frequency and Fermi velocity", "method": {"name": "r²SCAN", "program": "The DFT code and BoltzTraP2 26.3.1", "known_error": "In our tests on 28 metals, its plasma frequencies missed the measured ones by 13% in the median and were mostly too high, most of all in the magnets Fe and FeSn, at 1.7 and 2.6 times the measured."}, "notes": ["BoltzTraP2 interpolated the bands from 315 irreducible k-points. The sums over the Fermi surface are at 300 K, without spin–orbit coupling. The plasma frequency is Drude's, unscreened. All electrons are taken to have one mean free path λ, which isn't calculated. Correlations that make electrons heavier are left out."], "caution": "The crystal's structure or ground state is in some doubt; see the notes after the results.", "structure": {"origin_choice": 2, "cell": {"a": 4.078, "c": 9.637}, "sites": [["La", "2c", 0.25, 0.25, 0.2402], ["Ni", "2a", 0.75, 0.25, 0], ["Ni", "2c", 0.25, 0.25, 0.6351], ["Ge", "2b", 0.75, 0.25, 0.5], ["P", "2c", 0.25, 0.25, 0.8762]], "relaxed_in": "r²SCAN", "starting_structure": "a calculated one from the Open Quantum Materials Database"}, "values": {"plasma_frequency_eV": 4.33, "rms_fermi_velocity_1e5_m_per_s": 4.84, "resistivity_times_mean_free_path_1e-16_ohm_m2": 13.6, "lowest_plasma_frequency_eV": 3.64, "highest_plasma_frequency_eV": 4.63, "resistivity_times_mean_free_path_along_best_axis_1e-16_ohm_m2": 11.7, "resistivity_times_mean_free_path_along_worst_axis_1e-16_ohm_m2": 20.2}, "ground_state": {"method": "r²SCAN", "program": "dft", "energy_above_hull_meV_per_atom": 0, "magnetic_order": "none"}, "notes_on_the_results": {"notes": ["The plasma frequency is 4.63 eV in the ab plane and 3.64 along c, with a root mean square of 4.33. On their own k-mesh, these sums have 0.49 states per eV and atom at the Fermi level.", "The resistivity times λ is 11.7 × 10⁻¹⁶ Ω m² in the ab plane and 20.2 along c, with a harmonic mean of 13.6.", "The remaining notes are on the crystal's structure and ground state.", "Learned potentials relaxed some other structures of this formula and put them higher, and DFT didn't calculate them, so one may still be lower."]}, "run_times": {"this_property": ["r²SCAN single point with band energies (10 atoms, 294 k-points, bands at 56 k-points): 29 s on 4 vCPUs (AMD EPYC).", "r²SCAN single point with band energies, 4 runs (10 atoms, 294 k-points): from 10 s (bands at 135 k-points) to 18 s (bands at 315 k-points) on 16 vCPUs (AMD EPYC), summing to 61 s.", "BoltzTraP2, band interpolation and Boltzmann transport, 3 runs (10 atoms, 6 bands): from 4 s (56 irreducible k-points) to 4 s (315 irreducible k-points) on 4 vCPUs (Intel Xeon), summing to 12 s.", "Together these used 19 vCPU-minutes."]}}